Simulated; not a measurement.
{"formula": "FrRh5S8", "space_group": "C2/m", "property": "spin–orbit splittings at the band edges", "method": {"name": "r²SCAN with spin–orbit coupling", "program": "dft", "known_error": "In our tests on 11 semiconductors with no atom heavier than tellurium, r²SCAN's split-off energies were typically 5% under the measured ones (in Carrier and Wei, arXiv:cond-mat/0403409), while its gaps are usually too narrow, and its spin splittings have had only one test against measurement (Sakano et al., arXiv:1205.3005)."}, "notes": ["The bands, and so the gap, were made self-consistent with spin–orbit coupling, with no atom moved.", "The crystal has an inversion, which with time reversal keeps every level twofold, so no band's spins are split.", "Coordinates of k are in the reciprocal axes of the conventional cell.", "The remaining notes are on the crystal's structure and ground state.", "Nearly all the compounds of Fr from which the hull is built are copies of like elements' compounds, so a missing competing phase is likelier than usual."], "values": {"r²SCAN_gap_without_the_coupling_eV": 0.63, "r²SCAN_gap_with_the_coupling_eV": 0.62, "valence_top_at": "near k = (1.1, 0, −0.35)", "conduction_bottom_at": "near k = (0.35, 0.39, 0.33)", "valence_spin_splitting_meV": 0, "valence_spin_splitting_coefficient_α_eV_Å": 0, "conduction_spin_splitting_meV": 0, "conduction_spin_splitting_coefficient_α_eV_Å": 0}, "structure": {"cell": {"a": 18.191, "b": 3.539, "c": 8.701, "beta": 105.49}, "sites": [["Fr", "2a", 0, 0, 0], ["Rh", "2d", 0, 0.5, 0.5], ["Rh", "4i", 0.1604, 0, 0.4747], ["Rh", "4i", 0.2031, 0, 0.8291], ["S", "4i", 0.0775, 0, 0.6354], ["S", "4i", 0.2617, 0, 0.344], ["S", "4i", 0.3224, 0, 0.0163], ["S", "4i", 0.4108, 0, 0.6592]], "relaxed_in": "r²SCAN", "starting_structure": "a guess, made by putting other elements into another crystal's structure, with its cell estimated from like compounds, by learned potentials and a fit to DFT's volumes"}, "ground_state": {"method": "r²SCAN", "program": "dft", "energy_above_hull_meV_per_atom": 0, "magnetic_order": "none"}, "notes_on_the_results": {"notes": ["Without the coupling, neither edge is a threefold level that lies clear of the other bands, so no split-off energy is given.", "The remaining notes are on the crystal's structure and ground state.", "At its size, the gap in r²SCAN is typically 20 to 40% too narrow, by our tests, and can be under half the real one."]}, "run_times": {"this_property": ["r²SCAN+SOC single point with band energies (14 atoms, 60 k-points, with a search for the band edges over many further k-points): 17 min on 16 vCPUs (Intel Xeon)."]}}